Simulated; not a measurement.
{"formula": "ErCrO4", "space_group": "I4_122", "property": "vacancy", "of": {"defect": "Cr vacancy", "charge": 0}, "method": {"name": "r²SCAN+U (U = 1 eV on Cr) supercell, relaxed in a fixed cell", "program": "our DFT code", "known_error": ""}, "notes": ["Only the neutral defect was calculated, though in a crystal with a gap a charged one may cost less.", "The remaining notes are on the crystal's structure and ground state.", "Er is calculated as trivalent, with its 4f electrons held in the core, so their moment and levels are left out. Its PAW file is pslibrary's, regenerated with an added f projector that was set by agreement with VASP.", "r²SCAN+U can choose the wrong magnetic order, or give one to a crystal that really has none.", "With a U, an order of the d orbitals can distort a crystal far more than it really does."], "values": {"formation_energy_with_its_atom_put_in_its_element_eV": null, "element_as": null, "change_of_net_moment_without_4f_moments_muB": null}, "structure": {"cell": {"a": 7.046, "c": 6.193}, "sites": [["Er", "4a", 0, 0, 0], ["Cr", "4b", 0, 0, 0.5], ["O", "16g", 0.0048, 0.6841, 0.9256]], "relaxed_in": "r²SCAN+U (U = 1 eV on Cr)", "starting_structure": "a measured one from the Crystallography Open Database"}, "ground_state": {"method": "r²SCAN+U", "program": "our DFT code", "energy_above_hull_meV_per_atom": 0, "magnetic_order_without_4f_moments": "ferromagnetic"}, "notes_on_the_results": {"notes": ["Its energy isn't settled. It changes how the orbitals are filled over 5.3 Å away, so the supercell has left the crystal's state. In a supercell of 72 atoms that repeats every 10.0 Å, the calculation gave 8.94 eV for the vacancy, against Cr's fitted energy. The cell's net moment changed by −6.00 μB. A lone vacancy's energy in this crystal may be very different, so nothing here counts as a value. A learned potential (PET-OMat) gave DFT its first guess. Three further starting structures for DFT had a new bond between two of the vacancy's anions, or one anion moved into the empty site. Those gave no clearly lower form.", "The remaining notes are on the crystal's structure and ground state.", "The crystal's structure is within 0.1 Å of space group I4_1/amd.", "The crystal's relaxation began in space group I4_1/amd with 12 atoms in the primitive cell, and didn't keep that symmetry.", "In our tests on oxides of tetravalent or pentavalent Cr, so narrow a gap in r²SCAN with a U was typically a quarter of HSE06's. So it may be several times too narrow, though the only one that we could set against measurement was too wide."]}, "run_times": {"this_property": ["The learned potential PET-OMat, relaxations of a supercell with a vacancy (71 atoms, 1 defect position): 2.2 min on 16 vCPUs (AMD EPYC).", "Our DFT code, r²SCAN+U relaxation in a fixed cell, 13 runs (16 k-points, spin-polarised): from 3.5 min (71 atoms, 11 steps) to 21 min (72 atoms, 9 steps) on 16 vCPUs, summing to 2.5 h.", "Our DFT code, r²SCAN+U single point (12 atoms, 96 k-points, spin-polarised): 32 s on 4 vCPUs (Intel Xeon).", "Our DFT code, r²SCAN+U single point, 3 runs (spin-polarised): from 30 s (12 atoms, 288 k-points) to 19 min (72 atoms, 48 k-points) on 16 vCPUs (Intel Xeon), summing to 26 min.", "Together these used 47 vCPU-hours.", "Its runs, timed or not, include those on the perfect crystal, but not any shared ones behind its element's energy."]}}